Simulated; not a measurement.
{"formula": "Ba2DySbO6", "space_group": "Fm-3m", "property": "point defect", "of": {"defect": "Ba on Dy's site"}, "method": {"name": "r²SCAN supercell at one k-point, searched from several starting structures in PBEsol, relaxed in VASP, given its energies by single points in our DFT code, corrected for its size, and set against HSE06's band edges", "program": "VASP 6.6.1 for the supercells' structures, with our DFT code for their energies, our DFT code for the band edges and the permittivity, and pydefect 0.10.1 for the correction", "known_error": "This sort of defect wasn't checked systematically, but donors' levels deeper than 0.1 eV were 0.4 eV from measured ones on average, and anion vacancies' 0.6 eV; formation energies were 0.5 eV off for Schottky and Frenkel pairs, nearly all in halides, and a like calculation of neutral oxygen vacancies was 0.8 eV off. All those tests but the oxygen vacancies' had VASP's energies for the supercells, and not our DFT code's. The cells weren't relaxed again in our DFT code, which would usually change the energies only slightly."}, "notes": ["The remaining notes are on the crystal's structure and ground state.", "Dy is calculated as trivalent, with its 4f electrons held in the core, so their moment and levels are left out. Its PAW file is pslibrary's, regenerated with an added f projector that was set by agreement with VASP.", "The gap in r²SCAN is usually too narrow, but the 4f levels that are left out, above all Pr's and Tb's, can really lie inside a wide gap, and make the real one narrower still.", "The ground state's values with spin–orbit coupling are our DFT code's without it, plus the changes that VASP finds in r²SCAN, since our DFT code can't add it with our PAW files that hold 4f electrons in the core."], "caution": "Some of these results are doubtful; see the notes after them.", "values": {"host_band_gap_eV": 5.64, "stable_charges": [1, -1], "further_charges_may_be_stable": true, "transition_levels": [{"charges": "+1/-1", "above_valence_band_eV": null, "below_conduction_band_eV": null}], "formation_energy_with_fermi_level_at_valence_band_top_eV": {"+2": null, "+1": null, "-1": 3.22}, "formation_energy_with_fermi_level_in_mid_gap_eV": 0.41, "growth_for_these_energies": {"favours_the_defect": "most", "chemical_potentials_from_elements_at_0_K_eV": {"Ba": -4.5, "Dy": -9.25}, "in_equilibrium_with": ["O₂ gas at 1000 K and 1 bar", "solid Ba₄DySbO₈ (structure by analogy)", "solid Ba₅Sb₂O₁₀ (structure by analogy)"]}, "opposite_growth": {"chemical_potentials_from_elements_at_0_K_eV": {"Ba": -3.91, "Dy": -5.77}, "in_equilibrium_with": ["elemental Sb", "solid Dy₃SbO₇ (structure by analogy)", "solid Dy₂O₃ from the Materials Project"], "adds_to_formation_energy_eV": 2.9}}, "structure": {"cell": {"a": 8.434}, "sites": [["Ba", "8c", 0.25, 0.25, 0.25], ["Dy", "4a", 0, 0, 0], ["Sb", "4b", 0.5, 0.5, 0.5], ["O", "24e", 0.2639, 0, 0]], "relaxed_in": "r²SCAN", "starting_structure": "a measured one from the Crystallography Open Database"}, "ground_state": {"method": "r²SCAN", "program": "our DFT code", "energy_above_hull_meV_per_atom": 0, "magnetic_order_without_4f_moments": "none"}, "notes_on_the_results": {"notes": ["Charges from +3 to −1 were calculated, in a supercell of 60 atoms whose images lie 10.3 Å apart. There, at one mean-value k-point, away from Γ, VASP relaxed 15 defect structures with PBEsol, and then, with r²SCAN, the best at each charge that the defect held. A relaxation stops, often at its first step in the second functional, once it is predicted to gain under 4 meV more in the first or 8 meV in the second, and that gain is counted. One that runs out of steps may have up to 50 meV left. The size correction (after Kumagai and Oba) uses a static permittivity of 22.", "Aligned by the mean electrostatic potential, HSE06's valence-band top lies 0.79 eV below r²SCAN's, and its conduction-band bottom 0.27 eV above r²SCAN's, whose gap is 4.58 eV with the supercell's settings. These values leave out spin–orbit coupling, which hardly changes the ground state's gap. The 4f electrons of Dy are held in the core, so any band edge, level or trapping that they would bring is left out. Unless it is said below, a deep level stays put while those edges move, so its depth changes by that edge's shift.", "The formation energies and levels are from single points in our DFT code with r²SCAN, at the same k-point, on the structures that VASP relaxed: the perfect cell's and the defect's at charges of +2, +1, 0 and −1. The elements' energies are our DFT code's too, as the chemical potentials are. The structures, the spins and the orbitals that decide which states count are VASP's. So are r²SCAN's own gap and band edges above. Our DFT code holds the 4f electrons of Dy in the core too, with an f projector that was set by agreement with VASP.", "The level (+1/−1) is where those two charges cross, but the charge 0 may be stable between them, since not every starting structure settled in the search for a distortion that traps its hole. The charge of +1 may not be stable at all, since the state at a charge of 0 may lie lower.", "At a charge of −1, it has 6 O at 2.40 Å, where Dy had 6 O at 2.23 Å. At a charge of +1, it has 6 O at 2.36 to 2.66 Å, where Dy had 6 O at 2.23 Å, and lies 0.4 Å off the site, and one O atom has moved 2.1 Å off its site, and two O have formed a bond of 1.52 Å.", "Not every starting structure settled in the search for a distortion that traps a hole at a charge of −1, so a lower state at a charge of 0 may have been missed.", "These further numbers aren't settled. By r²SCAN's own states, at +2, +1, 0 and −1, (0/−1) lies 2.01 eV inside the valence band. At a charge of 0 the search for a trapped hole found one that is bound by 1.11 eV, but without the hole that structure relaxes in PBEsol to 0.24 eV below the counted one at −1. The distortion that traps the hole costs 1.38 eV, so that its light would peak at 3.15 eV.", "O₂ is taken as no richer than at 1000 K and 1 bar, and all else is at 0 K. With the Fermi level less than 2.41 eV below the conduction-band bottom its energy is below zero, so it would form until it had pushed the Fermi level back.", "At a charge of +2, where it isn't stable, the last carriers may be the band's own, which only so small a cell holds near the defect. This Ba has no valence electron left to give once the defect's charge is −1, so at +1 the further holes are on the host's atoms. Only the nearest neighbours are listed, so longer bonds may be left out. HSE06 often makes so wide a gap too narrow, by a few tenths of an eV or, in the widest, by over 2 eV, so levels may lie further from one edge or both than is given, and one just inside the true gap may be missed. The edges' error also passes into the formation energies of charged states, and of those with a shallow or localised carrier.", "With two or more holes, this defect may have a lower structure than the search found, since two O atoms can then bond, and not every pair was tried. So the values that this is likeliest to change aren't given, and the others are for the structures that were found."]}, "run_times": {"this_property": ["Our DFT code, r²SCAN single point (10 atoms, 4×4×4 k-mesh): 7 s on 4 vCPUs (Intel Xeon Platinum 8488C).", "Our DFT code, HSE06 single point with band energies (10 atoms, 4×4×4 k-mesh, bands at 1 k-point): 17 s on 16 vCPUs (Intel Xeon).", "Our DFT code, r²SCAN single point with band energies (10 atoms, 5×5×5 k-mesh, bands at 4 k-points): 6 s on 4 vCPUs (Intel Xeon).", "Our DFT code, r²SCAN DFPT Γ-point phonons, permittivity and Born charges with their ground state (10 atoms, 4×4×4 k-mesh, 4×4×4 k-mesh for the field's response in a reduced basis, 8×8×8 k-mesh for the sum of the electric susceptibility): 5.1 min on 4 vCPUs (Intel Xeon 6975P-C).", "pydefect, finite-size charge corrections, 18 runs: 2 to 3 s each on 4 vCPUs (AMD EPYC), summing to 44 s.", "Our DFT code, r²SCAN single point, 5 runs (60 atoms, 1 k-point): from 4 s to 18 s (spin-polarised, charged cell) on 16 vCPUs (Intel Xeon), summing to 52 s.", "Its runs, timed or not, include those on the perfect crystal, and any on an element, but not those behind its hull of competing phases."]}}